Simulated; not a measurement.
{"material": "amorphous Si₄₀Al₃₈B₂₂ oxynitride with 17% N", "nominal_atomic_percent": {"Al": 14.8, "B": 8.57, "N": 10.38, "O": 50.66, "Si": 15.58}, "how_its_cells_were_made": "The learned potential PET-MAD-S 1.6 cooled 6 melts of about 99 atoms (starting temperature 4000 to 4400 K) at 110 to 120 K/ps, with its pressure corrected to DFT's, to 45% of their starting temperature, and then to 300 K in a few ps. VASP, in r²SCAN+rVV10 without spin, then relaxed each glass's atoms and volume at 0 K. Springs kept the hot anions from pairing. So fast a quench leaves more disorder than a real glass has, and the composition may really crystallise or unmix.", "cell": "Number 4 of 6. One cell's values scatter about the glass's.", "atoms_in_the_cell": {"Al": 15, "B": 9, "N": 10, "O": 51, "Si": 15}, "structure": {"method": "A learned potential's quench, last relaxed in r²SCAN+rVV10 by our DFT code.", "cubic_cell_side_angstrom": 10.534, "positions_angstrom": {"Al": [[6.65, 7.48, 6.41], [4.53, 5.59, 5.12], [9.2, 6.38, 6.84], [10.15, 0.71, 7.36], [3.7, 1.8, 0.9], [8.72, 1.16, 1.36], [2.17, 10.24, 7.9], [9.52, 9.15, 1.1], [7.5, 10.38, 9.13], [3.92, 5.27, 8.49], [4.95, 4.52, 0.56], [1.62, 0.08, 1.9], [9.61, 7.53, 3.84], [1.08, 9.85, 5.37], [2.74, 7.5, 7.24]], "B": [[8.97, 9.25, 6.59], [4.85, 0.55, 9.12], [2.1, 5.52, 10.52], [1.0, 5.25, 7.59], [1.28, 7.94, 9.78], [3.6, 3.65, 3.09], [5.32, 7.8, 8.8], [0.53, 3.84, 9.69], [6.33, 2.05, 0.09]], "N": [[5.07, 1.43, 10.29], [4.33, 0.46, 4.79], [8.88, 2.05, 7.58], [8.92, 9.77, 7.95], [7.74, 1.47, 10.19], [6.31, 3.24, 0.91], [10.26, 2.66, 10.01], [10.39, 0.36, 1.09], [1.57, 6.86, 0.13], [10.11, 7.74, 2.11]], "O": [[0.52, 4.25, 8.39], [3.77, 3.41, 8.3], [3.41, 5.23, 10.25], [5.45, 8.49, 5.61], [2.24, 5.82, 7.83], [0.82, 8.13, 4.62], [3.38, 0.67, 2.26], [1.99, 6.65, 2.87], [8.28, 9.08, 10.21], [0.09, 8.67, 10.09], [1.23, 0.65, 6.6], [5.33, 7.97, 10.16], [4.11, 4.72, 3.71], [5.64, 5.01, 9.27], [4.22, 7.17, 8.19], [6.33, 6.09, 5.1], [8.43, 8.01, 6.3], [8.19, 8.52, 3.96], [7.49, 6.44, 10.18], [5.42, 5.96, 1.36], [7.26, 4.63, 3.15], [3.07, 6.67, 5.43], [2.89, 2.67, 3.8], [2.38, 9.06, 6.44], [8.95, 6.06, 4.79], [3.44, 8.64, 3.86], [7.02, 7.89, 1.74], [6.4, 3.0, 7.6], [5.94, 0.06, 8.47], [1.24, 4.45, 0.13], [0.7, 0.45, 8.9], [5.92, 2.31, 3.43], [1.6, 0.27, 3.86], [7.57, 5.83, 7.44], [3.75, 3.45, 1.7], [7.86, 3.8, 5.56], [1.91, 8.97, 1.57], [9.79, 9.98, 5.78], [3.59, 0.24, 8.69], [5.85, 9.63, 3.27], [4.71, 5.02, 6.77], [2.04, 1.4, 0.44], [6.96, 1.32, 5.65], [1.9, 8.42, 8.66], [0.25, 5.71, 6.58], [8.14, 10.14, 1.98], [9.63, 7.1, 8.41], [8.22, 4.13, 9.29], [8.4, 2.39, 2.48], [4.75, 2.76, 5.71], [6.41, 8.03, 8.06]], "Si": [[4.78, 9.35, 4.46], [8.72, 2.62, 9.22], [6.29, 7.05, 0.6], [9.32, 8.5, 9.06], [4.88, 3.41, 7.17], [6.99, 3.17, 2.46], [1.2, 7.52, 1.7], [7.26, 9.04, 2.8], [7.6, 2.54, 6.58], [2.33, 7.5, 4.21], [7.22, 5.36, 8.99], [3.07, 1.07, 3.82], [5.57, 1.65, 4.87], [7.62, 5.11, 4.63], [0.58, 1.22, 10.32]]}}, "density": {"method": "The volume that VASP's r²SCAN+rVV10 gave after the learned potential's quench.", "known_error": "It was 4% from the measured density (root mean square) in 45 oxide glasses and dense films.", "g_per_cm3": 2.67}, "thermal_conductivity": {"method": "Calculated by the harmonic theory of Allen and Feldman, in r²SCAN+rVV10 without spin, by our plane-wave PAW DFT code. That relaxed the cell's atoms again at its volume, to 0.003 eV/Å, and found its force constants by perturbation theory, at 500 eV and Γ. They were interpolated to 4×4×4 wavevectors, with the long-ranged forces of the Born charges. A mode's diffusivity sums its couplings to the others by the heat flux, and we gave that sum's delta function a Gaussian's standard deviation of 1.7 meV, which is four spacings of the lower half of the modes. The modes have Bose–Einstein statistics, and the structure is frozen at every temperature. Anharmonicity, the long free paths of sound waves, any electrons' heat and a film's interfaces are left out.", "known_error": "It usually reads low, and it failed its check on films. For about 55 bulk oxide glasses at room temperature, it gave a median 0.8 of the measured value, and 0.65 to 1.1 for eight in ten. About a quarter of those were measured as diffusivities, which we multiplied by our own heat capacities. For 19 oxide and nitride films the median was 0.8 too, but that range was 0.5 to 1.6, and it predicted the changes between one laboratory's films no better than assuming none. In–Zn and In–Ga–Zn oxides read 0.45 to 0.75, and no oxide of Hf or Zr could be checked. Other temperatures are nearly unchecked, and the cold values can be much lower still, as Si₃N₄'s was at 100 K.", "at_300_k_w_per_m_k": 1.02, "along_x_y_and_z_at_300_k_w_per_m_k": [1.02, 0.989, 1.07], "by_temperature_w_per_m_k": {"100 K": 0.425, "150 K": 0.645, "200 K": 0.811, "250 K": 0.933, "300 K": 1.02, "400 K": 1.15, "500 K": 1.22, "600 K": 1.27}}, "dielectric_response": {"method": "Perturbation theory in r²SCAN+rVV10 by our DFT code, on a shifted 2×2×2 mesh, with the ions' part from the harmonic modes at Γ. One soft mode can dominate that part in a cell.", "known_error": "These weren't themselves checked against measurements. In 356 oxide cells both constants were a median 2% above those of a method in VASP, whose static constant erred by about 25% against measured oxides. That one was 1.6 to 1.8 times too high for five of nine films with much La or Zr, and only 0.4 to 0.6 of the four highest measured constants, those of Nb₂O₅, SrTa₂O₆, LaLuO₃ and a bismuth borate.", "electronic_dielectric_constant": 2.68, "static_dielectric_constant": 5.92, "mean_born_charges_e": {"Al": 2.81, "B": 2.18, "N": -2.04, "O": -1.74, "Si": 3.16}}, "run_times": ["r²SCAN+rVV10 relaxation, perturbation theory with a field and Allen–Feldman sums in our DFT code (100 atoms): 404 s on 16 vCPUs (AMD EPYC)."]}